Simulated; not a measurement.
{"formula": "CaTa4O11", "space_group": "P6_322", "property": "the electronic and static permittivities, Born charges and optical vibrations at Γ", "method": {"name": "the dielectric response, starting from the crystal as relaxed in PBE", "program": "our DFT code", "run_in": "PBE", "as_run": ["Our DFT code calculated the response to a field and the vibrations at Γ by perturbation theory in PBE, for the relaxed crystal."], "by_quantity": ["birefringence: PBE, of the electrons alone, at long wavelengths; in size", "refractive index: PBE, of the electrons alone, at long wavelengths"], "in_general": "Perturbation theory gives the electronic permittivity and, except in most magnets, the Born charges. Where it can't take the ground state's functional, another stands in. Harmonic vibrations give the ions' part. Against measurements, r²SCAN's electronic permittivity was typically 5% off (HSE06's 2%), at worst 31% high or 66% low, and the top frequency 3%. Across 120 crystals, r²SCAN's static permittivity was typically 4% off below 20, and 21% above. Our DFT code gives the electrons' response and force constants. A repeat uses VASP. Our own scripts take slopes where runs give only forces or Berry phases, impose symmetry and sum rules, find the modes, and apply Gonze and Lee's formulas."}, "notes": ["Our DFT code calculated the response to a field and the vibrations at Γ by perturbation theory in PBE, for the relaxed crystal."], "structure": {"cell": {"a": 6.274, "c": 12.367}, "sites": [["Ca", "2c", "1/3", "2/3", 0.25], ["Ta", "2d", "1/3", "2/3", 0.75], ["Ta", "6g", 0.6425, 0, 0], ["O", "4f", "1/3", "2/3", 0.0339], ["O", "6g", 0.2442, 0, 0], ["O", "12i", 0.0548, 0.4343, 0.6557]], "relaxed_in": "PBE", "starting_structure": "a measured one from the Crystallography Open Database"}, "values": {"electronic_permittivity": 5.15, "static_permittivity": 45.4, "refractive_index": 2.27, "birefringence": 0.061, "lowest_optical_vibration_at_Γ_in_cm⁻¹": 60, "highest_vibration_at_Γ_without_the_longitudinal_shift_in_cm⁻¹": 867, "highest_vibration_at_Γ_with_the_longitudinal_shift_in_cm⁻¹": 873}, "notes_on_the_results": {"notes": ["Electronic permittivity ε∞, with the ions held: 5.06 in the plane of a and b and 5.34 along c, with a mean of 5.15. Well below the gap and above the vibrations, the mean gives a refractive index of 2.270, and the birefringence is 0.061, with the higher index for a field along c.", "Born charges in e, as means over directions: Ca +2.56, Ta1 +7.62 (principal values +6.32, +6.32 and +10.23), Ta2 +7.17 (principal values +6.12, +6.90 and +8.48), O1 −2.75 (principal values −3.39, −3.39 and −1.48), O2 −2.92 (principal values −5.63, −2.19 and −0.94), O3 −2.90 (principal values −5.72, −1.97 and −1.01).", "Static permittivity, with the ions free and the cell held: 38.0 in the plane of a and b and 60.2 along c, with a mean of 45.4. Of the 40.2 that the ions add to the mean, 9.33 comes from the vibration at 156 cm⁻¹ (kinetic energy 45% Ca, 38% O and 17% Ta), 8.16 from that at 108 cm⁻¹ (57% Ta, 25% Ca and 18% O) and 4.60 from that at 261 cm⁻¹ (65% O and 35% Ta). The polar vibrations' mean frequency, weighted by what each adds and taken over inverse squares, is 152 cm⁻¹.", "Optical vibrations at Γ, without the longitudinal shift, run from 60 to 867 cm⁻¹, and number 93. The lowest one's kinetic energy is 91% Ta, and the highest one's 100% O. With the field that a long polar wave brings, the highest frequency in any direction is 873 cm⁻¹."]}, "run_times": {"this_calculation": ["Our DFT code, PBE DFPT Γ-point phonons, permittivity and Born charges with their ground state (32 atoms, 32 k-points, 144-point k-mesh for the field's response in a reduced basis): 5.0 min on 16 vCPUs (AMD EPYC)."]}}